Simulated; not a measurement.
{"formula": "CuZn2GaSe4", "space_group": "I-42m", "property": "point defect", "of": {"defect": "Zn vacancy"}, "method": {"name": "r²SCAN supercell at one k-point, searched from several starting structures in PBEsol, corrected for its size, and set against HSE06's band edges", "program": "VASP 6.6.1, with our DFT code for the band edges and the permittivity, and pydefect 0.10.1 for the correction", "known_error": "This sort of defect wasn't checked systematically, but donors' levels deeper than 0.1 eV were 0.4 eV from measured ones on average, and anion vacancies' 0.6 eV; formation energies were 0.5 eV off for Schottky and Frenkel pairs, nearly all in halides, and a like calculation of neutral oxygen vacancies was 0.8 eV off."}, "notes": ["Charges from +4 to −2 were calculated, in a supercell of 48 atoms whose images lie 10.5 Å apart. There, at one mean-value k-point, away from Γ, VASP relaxed 18 defect structures with PBEsol, and then, with r²SCAN, the best at each charge that the defect held. A relaxation stops, often at its first step in the second functional, once it is predicted to gain under 4 meV more in the first or 8 meV in the second, and that gain is counted. One that runs out of steps may have up to 50 meV left. The size correction (after Kumagai and Oba) uses a static permittivity of 10.3 to 10.5 by axis.", "At a charge of 0 or above, the vacancy's holes can bond the anions around it in many ways. So further starting structures brought those anions together, or moved one towards the empty site. The most promising new structures, if any, were also relaxed in r²SCAN, and count where it finds them clearly lower. A still lower one isn't ruled out.", "Only the nearest neighbours are listed, so longer bonds may be left out.", "The remaining notes are on the crystal's structure and ground state.", "r²SCAN puts Cu's and Ag's filled d levels too high, so such a compound's gap is typically 0.6 to 1.1 eV too narrow, and can close."], "caution": "Some of these results are doubtful; see the notes after them.", "structure": {"cell": {"a": 5.641, "c": 11.197}, "sites": [["Cu", "2a", 0, 0, 0], ["Zn", "4d", 0, 0.5, 0.25], ["Ga", "2b", 0, 0, 0.5], ["Se", "8i", 0.2492, 0.2492, 0.1226]], "relaxed_in": "r²SCAN", "starting_structure": "a calculated one from the Materials Project"}, "values": {"host_band_gap_eV": 1.8, "stable_charges": [0, -1, -2], "further_charges_may_be_stable": true, "transition_levels": [{"charges": "0/-1", "above_valence_band_eV": null, "below_conduction_band_eV": null}, {"charges": "-1/-2", "above_valence_band_eV": 0.4, "below_conduction_band_eV": 1.4}], "formation_energy_with_fermi_level_at_valence_band_top_eV": {"+2": 2.67, "0": null, "-1": 1.99, "-2": 2.39}, "formation_energy_with_fermi_level_in_mid_gap_eV": 0.59, "growth_for_these_energies": {"favours_the_defect": "most", "chemical_potentials_from_elements_at_0_K_eV": {"Zn": -1.64}, "in_equilibrium_with": ["solid ZnSe from the Materials Project", "solid CuGaSe₂ from the Materials Project", "solid Cu₂GaSe₃ from OQMD", "solid ZnGa₂Se₄ from the Materials Project"]}, "opposite_growth": {"chemical_potentials_from_elements_at_0_K_eV": {"Zn": -0.81}, "in_equilibrium_with": ["elemental Cu", "solid CuGaSe₂ from the Materials Project", "solid ZnGa₂Se₄ from the Materials Project"], "adds_to_formation_energy_eV": 0.83}, "unpaired_electrons": {"-1": 1, "-2": 0}}, "ground_state": {"method": "r²SCAN", "program": "our DFT code", "energy_above_hull_meV_per_atom": 4, "magnetic_order": "none"}, "notes_on_the_results": {"notes": ["Aligned by the mean electrostatic potential, HSE06's valence-band top lies 0.55 eV below r²SCAN's, and its conduction-band bottom 0.22 eV above r²SCAN's, whose gap is 1.04 eV with the supercell's settings. Unless it is said below, a deep level stays put while those edges move, so its depth changes by that edge's shift.", "The level (0/−1) isn't given: a further hole may well be held like the one before it, but this method can't show how deeply. It isn't known whether the defect can turn positive. At a charge of −1 the hole has a wide orbital made of the band's own states, so that hole's energy is counted from the valence-band top, and moves with it from r²SCAN to HSE06.", "At a charge of −2, its 4 nearest Se (at first 2.45 Å away) move about 0.15 Å inwards. At a charge of −1, with one unpaired electron and 55% of the atoms' spin on five Cu and two Se, its 4 nearest Se (at first 2.45 Å away) move about 0.1 Å inwards.", "At a charge of +2 it or the atoms near it can rearrange, but the best such structure that was found misses being stable by 0.74 eV where it comes nearest: one Se atom nearby moves 2.9 Å, into the empty site, and then has 3 Se at 2.54 to 2.61 Å.", "These energies put the crystal 4 meV per atom above its competing phases of other formulas, which is within the functional's error, so it is taken as level with them, which narrows the chemical potentials' range or fixes them.", "The following capture's numbers are only for information, and aren't settled, since a carrier has a wide orbital, which so small a cell confines. At a charge of −1 the defect can capture an electron from the conduction-band bottom, which frees 1.40 eV. The atoms then move, by 0.8 amu^½ Å in mass-weighted distance, and give 0.09 eV to phonons, so the emission peaks at 1.32 eV. Of that relaxation, 0.06 eV is the correction for the cell's size, mostly for the ions' polarisation beyond it. The motion and its forces are only those within the cell. They relax too little within the cell for the phonons' energy to be told from noise, but by a classical estimate the band is 0.16 eV wide at half its height at 300 K. As it came, that energy is 20 meV, for a Huang–Rhys factor of 4.4, which is only for information. The two states' parabolas cross 5.0 eV up, which is the classical barrier to capture without light. Any error in HSE06's gap passes into these energies.", "These further numbers aren't settled. By r²SCAN's own states, at +4, +3, +2, +1, 0, −1 and −2, (0/−1) lies 1.90 eV inside the valence band. A carrier in a wide orbital is counted from its band edge there, and moves with it from r²SCAN to HSE06. The energy of so spread a hole depends on the cell. At its one k-point, the perfect crystal's highest filled level lies 0.15 eV below the valence-band top.", "With the Fermi level at the valence-band top, Cu on Zn's site and a distant vacancy of Cu together cost 0.8 eV less, so there this vacancy may turn into such a pair.", "These numbers aren't settled, and are only for information. With the Fermi level at the valence-band top, the formation energy came out at 1.93 eV or less at a charge of 0. A bound isn't a run's energy, but that of the next charge with a weakly bound carrier added.", "With the Fermi level at the valence-band top, the formation energy is 3.69 eV at a charge of +4, 2.98 eV at +3 and 3.50 eV at +1. By these runs those charges are never stable, and in a larger cell the defect may not keep them.", "With the Fermi level less than 0.61 eV below the conduction-band bottom its energy is below zero, so it would form until it had pushed the Fermi level back."]}, "run_times": {"this_property": ["Our DFT code, r²SCAN single point (8 atoms, 75 k-points): 8 s on 4 vCPUs (Intel Xeon 6975P-C).", "Our DFT code, HSE06 single point (8 atoms, 75 k-points): 33 s on 16 vCPUs (AMD EPYC).", "Our DFT code, r²SCAN single point with band energies (8 atoms, 5×5×5 k-mesh, bands at 4 k-points): 11 s on 4 vCPUs (AMD EPYC).", "Our DFT code, r²SCAN DFPT Γ-point phonons, permittivity and Born charges with their ground state (8 atoms, 147 k-points, 8×8×8 k-mesh for the density and further k-points of its own for the field's response): 67 s on 16 vCPUs (AMD EPYC).", "pydefect, finite-size charge corrections, 20 runs: 2 to 3 s each on 4 vCPUs (AMD EPYC), summing to 42 s.", "Its runs, timed or not, include those on the perfect crystal, and any on an element, but not those behind its hull of competing phases."]}}